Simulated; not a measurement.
{"molecule": "Hf(NMe2)4", "what": "How tetrakis(dimethylamido)hafnium (TDMAH) ionises, takes up an electron and breaks into ions, in the gas", "formula": "C8H24HfN4", "ligands": {"NMe2": "dimethylamido"}, "about": "Each species is calculated as one molecule in vacuum, in its lowest form found. Molecules are chosen to fill series, and some have never been made.", "series": ["The ions of M(NMe2)4, in the gas", "The ions of Hf(NMe2)3X, in the gas", "The ions of HfX4, in the gas", "The ions of HfH₄₋ₙ(NMe2)ₙ, in the gas", "The ions of HfMe₄₋ₙ(NMe2)ₙ, in the gas", "The ions of Hf(CF3)₄₋ₙ(NMe2)ₙ, in the gas", "The ions of Hf(vinyl)₄₋ₙ(NMe2)ₙ, in the gas", "The ions of Hf(SiH3)₄₋ₙ(NMe2)ₙ, in the gas", "The ions of HfF₄₋ₙ(NMe2)ₙ, in the gas", "The ions of HfCl₄₋ₙ(NMe2)ₙ, in the gas", "The ions of HfBr₄₋ₙ(NMe2)ₙ, in the gas", "The ions of HfI₄₋ₙ(NMe2)ₙ, in the gas", "The ions of Hf(NH2)₄₋ₙ(NMe2)ₙ, in the gas", "The ions of Hf(NHMe)₄₋ₙ(NMe2)ₙ, in the gas", "The ions of Hf(NMe2)ₙ, in the gas", "The ions of Hf(NMe2)₄₋ₙ(NEtMe)ₙ, in the gas", "The ions of Hf(NMe2)₄₋ₙ(OH)ₙ, in the gas", "The ions of Hf(NMe2)₄₋ₙ(OMe)ₙ, in the gas", "The ions of Hf(NMe2)₄₋ₙ(OEt)ₙ, in the gas", "The ions of Hf(NMe2)₄₋ₙ(OiPr)ₙ, in the gas", "The ions of Hf(NMe2)₄₋ₙ(SMe)ₙ, in the gas", "Ions by the loss of NMe2 from M(NMe2)4, in the gas", "Ions by the loss of NMe2 from Hf(NMe2)3X, in the gas", "Ions by the loss of X from Hf(NMe2)3X, in the gas", "Ions by the loss of X from HfX4, in the gas", "Ions by the loss of NMe2 from HfF₄₋ₙ(NMe2)ₙ, in the gas", "Ions by the loss of NMe2 from HfCl₄₋ₙ(NMe2)ₙ, in the gas", "Ions by the loss of NMe2 from Hf(NH2)₄₋ₙ(NMe2)ₙ, in the gas", "Ions by the loss of NMe2 from Hf(NMe2)ₙ, in the gas", "Ions by the loss of NMe2 from Hf(NMe2)₄₋ₙ(OH)ₙ, in the gas"], "method": {"program": "PySCF 2.15.1, with density fitting. Our own code converges most of its orbitals, by direct minimisation, moves the atoms, and does some of its sums in a faster order.", "structures": "Relaxed in ωB97X-D3(BJ) and def2-TZVP (def2-SVP on C and H past 12 atoms), with core potentials beyond Kr, and with diffuse s and p functions for an anion. Differences of its forces gave the harmonic vibrations. Hirshfeld's charges and spins rest on spherical, spin-restricted Hartree–Fock atoms in their ground configurations, with fractional fillings.", "search": "A neutral's shapes, conformers and spins were searched with the learned potential OrbMol-v2, and then with DFT. Each ion was relaxed in its likely spins, first in def2-SVP, from the neutral's structure, from forms that the potential proposed and, with up to 8 atoms, from stretched and bent ones. NMe2⁺ also started with a hydrogen moved on to the radical's N, O or S. An ion is given in the lowest form that any start reached, even if its bonds changed. Other isomers weren't searched for, and may lie lower.", "energies": "Differences of single points on those structures, with all electrons and scalar relativity (X2C), in x2c-TZVPPall with diffuse s, p and d functions (on H, x2c-TZVPall with a diffuse s). Each electronic state is the lowest found in ωB97X-D3(BJ), and the other methods start from it. Open shells are unrestricted, and so is a singlet where that was found to lower it. The main method is ωB97M-V, whose VV10 term is added after convergence, and B2GP-PLYP is a double hybrid. Each species has the spin that is lowest in ωB97M-V, unless all three other functionals put another lower. PBE0, and r²SCAN more so, tend to spread a hole or an extra electron too widely, which makes such ions too stable. An anion counts only if it holds its electron, in ωB97M-V and at its own structure, since the energy of one that doesn't depends on the basis.", "shared_terms": "Every method's value includes the same spin–orbit shift, from two-component X2C with Boettger's screening, in a split-valence basis, with 30% exact and 70% non-collinear Slater exchange, whose spin part is scaled where a transition metal's spin would otherwise change. In tests that scaling itself lowered a state by up to 0.14 eV (2% of an ionisation energy), and which states had it isn't recorded. The shift can also miss much of a degenerate level's lowering, which matters most in small radicals of heavy metals. Adiabatic values and thresholds are for 0 K, with the same unscaled zero-point energies. Vertical ones have none. An affinity is positive where the anion lies below the neutral.", "neutrals_whose_search_was_refined_in_PBE0-D3(BJ)_in_dft": ["Hf(NMe2)4", "Hf(NMe2)3", "NMe2"]}, "checks_against_measurements": ["On 24 measured vertical ionisation energies of transition metals' compounds (d⁰ and d¹⁰ halides and oxides, metallocenes and two carbonyls), ωB97M-V is off by a mean of 0.22 eV (2.3%), which passes the limit of 5% that was set beforehand, as do its trends. It had no case like this one, so this counts as unchecked.", "On 23 measured adiabatic ionisation energies of transition metals' compounds (small oxides, carbonyls, Cp compounds and three monofluorides), ωB97M-V is off by a mean of 0.22 eV (2.9%), which passes the limit of 5% that was set beforehand, as do its trends. It had no case like this one, so this counts as unchecked.", "On 36 measured adiabatic electron affinities of transition metals' compounds (mostly oxides and carbonyls, with only two halides), ωB97M-V is off by a mean of 0.20 eV (9.8%), which passes the limit of 12% that was set beforehand, as do its trends. It had no case like this one, so this counts as unchecked.", "On 14 measured vertical detachment energies (two thirds of them of metal halides' closed-shell anions), ωB97M-V is off by a mean of 0.13 eV (2.7%), but that is too few to judge. It gave no value for 1 more. Its mean signed error is -2.0%, and its largest is 0.22 eV. Its differences between related molecules are 17% off, and 5 of the 5 that are clearly not zero have the right sign. The other methods' mean errors are PBE0-D3(BJ) 11.1% on 14, r²SCAN-D4 15.0% on 14, B2GP-PLYP-D3(BJ) 5.4% on 14, CCSD(T) 1.2% on 14.", "On 16 measured thresholds of dissociative ionisation (of halomethanes, three hydrides and three carbonyls), ωB97M-V is off by a mean of 0.25 eV (2.1%), which passes the limit of 3% that was set beforehand, as do its trends. It had no case like this one, so this counts as unchecked.", "Vertical affinities and the other thresholds have no check of their own."], "check_of_the_search": "120 of these molecules, of up to 25 atoms, were drawn at random and calculated again from other starts, with twice the search. Of 63 main-group ones, 59 kept their ionisation energies and adiabatic affinity within 0.05 eV (about 0.5% of an ionisation energy), and in 1 a value changed by over 0.2 eV or only one search found the ion. Of 57 with a transition metal, 54 kept their ionisation energies and adiabatic affinity within 0.05 eV (about 0.5% of an ionisation energy), and in none a value changed by over 0.2 eV or only one search found the ion.", "check_in_a_second_code": "Psi4 1.11 repeated ωB97M-V's single points for 56 small molecules drawn at random, from its own first guess and with no search for the electronic state. Of 99 adiabatic ionisation energies and affinities, 88 agree within 0.02 eV (about 0.2% of an ionisation energy, or 1% of an affinity), and 9 differ by over 0.1 eV. In 8 of those Psi4's total energies are the higher, as they would be if it stopped in a higher state. The median difference is 0.3 meV. ", "ionisation": {"vertical_ionisation_energy": {"eV": {"ωB97M-V": 7.58, "PBE0-D3(BJ)": 7.06, "r²SCAN-D4": 6.7, "B2GP-PLYP-D3(BJ)": 7.54}, "agreement": "They agree on its sign, and span 0.88 eV (12% of ωB97M-V's).", "of_which_eV": {"spin–orbit": -0.03}}, "adiabatic_ionisation_energy": {"eV": {"ωB97M-V": 6.95, "PBE0-D3(BJ)": 6.75, "r²SCAN-D4": 6.57, "B2GP-PLYP-D3(BJ)": 6.89}, "agreement": "They agree on its sign, and span 0.38 eV (5% of ωB97M-V's).", "of_which_eV": {"zero-point": 0.03, "spin–orbit": 0.0}}, "the_ion's_relaxation_from_the_neutral's_structure_in_ωB97M-V_eV": -0.69, "the_orbital_that_is_emptied_in_ωB97M-V": {"percent_on": {"N 2p": 74, "H 1s": 18}, "rms_radius_Å": 2.2, "without_that_electron_it_is_a": "doublet"}}, "attachment": {"adiabatic_electron_affinity": {"eV": {"ωB97M-V": -0.72, "PBE0-D3(BJ)": -0.66, "r²SCAN-D4": -0.55, "B2GP-PLYP-D3(BJ)": -0.73}, "agreement": "They agree on its sign, and span 0.18 eV (25% of ωB97M-V's).", "of_which_eV": {"zero-point": 0.06, "spin–orbit": -0.03}}, "anion's_vertical_detachment_energy": {"eV": {"ωB97M-V": 0.38, "PBE0-D3(BJ)": 0.46, "r²SCAN-D4": 0.54, "B2GP-PLYP-D3(BJ)": 0.36}, "agreement": "They agree on its sign, and span 0.18 eV (47% of ωB97M-V's).", "of_which_eV": {"spin–orbit": 0.0}}, "the_extra_electron's_orbital_in_the_relaxed_anion_in_ωB97M-V": {"percent_on": {"Hf 5d": 48, "Hf 6s": 23, "N 2p": 4, "beyond the free atoms' filled and partly filled shells": 15}, "rms_radius_Å": 2.3, "without_that_electron_it_is_a": "singlet"}, "notes": ["At the neutral's structure, Hf(NMe2)4⁻ isn't bound in these calculations, so no vertical affinity is given.", "In ωB97M-V the anion lies above the neutral and a free electron, so it's at best metastable."]}, "breaking": {"a_threshold_is": "The least energy that an electron has to bring, for two parts at rest in their lowest forms. An ion can appear later than that, since no barrier or rate of breaking is calculated, and attachment happens only at the molecule's resonances, which aren't calculated either. A negative threshold means that the step gives out energy. To break a bond into neutrals or an ion pair, an electron usually has to excite the molecule first, which can take several eV more than the energy given. Only the breaks that are listed were calculated, and another, such as one within a ligand or the loss of H2 or HX, may need less.", "breaks": [{"parts": [{"species": "Hf(NMe2)3", "name": "tris(dimethylamido)hafnium", "spins": {"Hf(NMe2)3": "doublet", "Hf(NMe2)3⁺": "singlet", "Hf(NMe2)3⁻": "singlet"}, "in_ωB97M-V_eV": {"adiabatic ionisation energy": 5.23, "adiabatic electron affinity": 0.11}}, {"species": "NMe2", "name": "dimethylaminyl radical", "spins": {"NMe2": "doublet", "NMe2⁺": "singlet", "NMe2⁻": "singlet"}, "in_ωB97M-V_eV": {"adiabatic ionisation energy, to NMe2⁺ (rearranged)": 5.76, "adiabatic electron affinity": 0.47}, "notes": ["NMe2⁺ has 1 stretched or broken C–H bond (1.97 Å) and 1 new N–H contact at a bonding distance (1.02 Å).", "In the search's def2-SVP, the lowest form with the neutral's bonds is a triplet 3.2 eV higher, which may not be a minimum."]}], "thresholds": [{"bond dissociation energy at 0 K": "Hf(NMe2)4 → Hf(NMe2)3 + NMe2", "eV": {"ωB97M-V": 4.15, "PBE0-D3(BJ)": 3.95, "r²SCAN-D4": 3.84, "B2GP-PLYP-D3(BJ)": 4.19}, "agreement": "They agree on its sign, and span 0.35 eV (8% of ωB97M-V's).", "of_which_eV": {"zero-point": -0.09, "spin–orbit": 0.04}}, {"dissociative ionisation": "e⁻ + Hf(NMe2)4 → Hf(NMe2)3⁺ + NMe2 + 2 e⁻", "eV": {"ωB97M-V": 9.38, "PBE0-D3(BJ)": 9.19, "r²SCAN-D4": 9.09, "B2GP-PLYP-D3(BJ)": 9.36}, "agreement": "They agree on its sign, and span 0.29 eV (3% of ωB97M-V's).", "of_which_eV": {"zero-point": -0.02, "spin–orbit": 0.01}, "dissociation_energy_of_Hf(NMe2)4⁺_into_these_in_ωB97M-V_eV": 2.43}, {"dissociative ionisation": "e⁻ + Hf(NMe2)4 → Hf(NMe2)3 + NMe2⁺ (rearranged) + 2 e⁻", "eV": {"ωB97M-V": 9.91, "PBE0-D3(BJ)": 9.84, "r²SCAN-D4": 9.83, "B2GP-PLYP-D3(BJ)": 9.92}, "agreement": "They agree on its sign, and span 0.09 eV (1% of ωB97M-V's).", "of_which_eV": {"zero-point": 0.06, "spin–orbit": 0.04}, "dissociation_energy_of_Hf(NMe2)4⁺_into_these_in_ωB97M-V_eV": 2.96}, {"dissociative attachment": "e⁻ + Hf(NMe2)4 → Hf(NMe2)3⁻ + NMe2", "eV": {"ωB97M-V": 4.04, "PBE0-D3(BJ)": 3.85, "r²SCAN-D4": 3.76, "B2GP-PLYP-D3(BJ)": 3.98}, "agreement": "They agree on its sign, and span 0.28 eV (7% of ωB97M-V's).", "of_which_eV": {"zero-point": -0.18, "spin–orbit": 0.06}, "dissociation_energy_of_Hf(NMe2)4⁻_into_these_in_ωB97M-V_eV": 3.32}, {"dissociative attachment": "e⁻ + Hf(NMe2)4 → Hf(NMe2)3 + NMe2⁻", "eV": {"ωB97M-V": 3.69, "PBE0-D3(BJ)": 3.55, "r²SCAN-D4": 3.44, "B2GP-PLYP-D3(BJ)": 3.73}, "agreement": "They agree on its sign, and span 0.29 eV (8% of ωB97M-V's).", "of_which_eV": {"zero-point": -0.16, "spin–orbit": 0.04}, "dissociation_energy_of_Hf(NMe2)4⁻_into_these_in_ωB97M-V_eV": 2.97}, {"ion pair": "e⁻ + Hf(NMe2)4 → Hf(NMe2)3⁺ + NMe2⁻ + e⁻", "eV": {"ωB97M-V": 8.92, "PBE0-D3(BJ)": 8.79, "r²SCAN-D4": 8.69, "B2GP-PLYP-D3(BJ)": 8.9}, "agreement": "They agree on its sign, and span 0.23 eV (3% of ωB97M-V's).", "of_which_eV": {"zero-point": -0.09, "spin–orbit": 0.01}}]}], "notes": ["In ωB97M-V the lowest dissociative ionisation here is e⁻ + Hf(NMe2)4 → Hf(NMe2)3⁺ + NMe2 + 2 e⁻, at 9.38 eV. It's the lowest in the other methods too.", "In ωB97M-V the lowest dissociative attachment here is e⁻ + Hf(NMe2)4 → Hf(NMe2)3 + NMe2⁻, at 3.69 eV. It's the lowest in the other methods too."]}, "structures": [{"species": "Hf(NMe2)4", "spin": "singlet", "in_ωB97X-D3(BJ)": {"parts": [{"part": "Hf", "count": 1, "Hirshfeld_charge_e": 0.7}, {"part": "NMe2", "count": 4, "distances_Å": {"Hf–N": 2.047}, "Hirshfeld_charge_e": -0.17}], "angles_degrees": {"N–Hf–N": [109, 110]}, "zero_point_energy_eV": 8.882, "atoms_Å": "Hf 0.000 0.000 0.000; C -3.024 0.666 -0.733; N -1.664 0.381 -1.130; C -1.490 0.314 -2.567; H -3.375 1.641 -1.128; H -3.732 -0.106 -1.094; H -3.104 0.701 0.365; H -2.124 -0.470 -3.030; H -0.442 0.071 -2.821; H -1.733 1.274 -3.064; C 2.289 -1.968 -1.005; N 0.911 -1.714 -0.652; C 0.049 -2.862 -0.849; H 2.397 -2.259 -2.070; H 2.899 -1.066 -0.844; H 2.727 -2.786 -0.398; H -0.996 -2.613 -0.589; H 0.347 -3.723 -0.217; H 0.046 -3.209 -1.902; C 2.413 1.585 0.760; N 1.306 1.567 -0.175; C 1.285 2.712 -1.056; H 2.374 0.704 1.427; H 2.398 2.483 1.410; H 3.395 1.563 0.247; H 0.424 2.654 -1.741; H 1.202 3.665 -0.495; H 2.204 2.776 -1.673; C -0.964 0.971 2.653; N -0.552 -0.232 1.958; C -0.552 -1.406 2.801; H -0.926 1.844 1.975; H -2.002 0.899 3.035; H -0.308 1.202 3.516; H -0.227 -2.289 2.228; H 0.135 -1.296 3.664; H -1.559 -1.621 3.211"}}, {"species": "Hf(NMe2)4⁺", "spin": "doublet", "⟨S²⟩_in_ωB97M-V": 0.76, "starts_relaxed": {"by the learned potential": 34, "by DFT": 2}, "in_ωB97X-D3(BJ)": {"parts": [{"part": "Hf", "count": 1, "Hirshfeld_charge_e": 0.72, "Hirshfeld_spin": 0.0}, {"part": "NMe2", "count": 1, "distances_Å": {"Hf–N": 2.259}, "Hirshfeld_charge_e": 0.39, "Hirshfeld_spin": 0.92}, {"part": "NMe2", "count": 1, "distances_Å": {"Hf–N": 2.01}, "Hirshfeld_charge_e": -0.03, "Hirshfeld_spin": 0.06}, {"part": "NMe2", "count": 2, "distances_Å": {"Hf–N": 2.007}, "Hirshfeld_charge_e": -0.04, "Hirshfeld_spin": 0.01}], "angles_degrees": {"N–Hf–N": [102, 103, 106, 114, 115]}, "zero_point_energy_eV": 8.916, "atoms_Å": "Hf 0.000 0.000 0.000; C 1.015 -1.950 -2.443; N -0.132 -1.376 -1.787; C -1.407 -1.784 -2.324; H 0.960 -3.053 -2.399; H 1.949 -1.607 -1.980; H 1.013 -1.668 -3.511; H -1.433 -1.621 -3.416; H -2.226 -1.229 -1.848; H -1.545 -2.868 -2.154; C 0.642 -1.763 2.631; N -0.184 -1.279 1.539; C -1.553 -1.784 1.593; H 0.735 -2.864 2.607; H 1.650 -1.329 2.576; H 0.208 -1.484 3.608; H -2.154 -1.384 0.750; H -1.585 -2.885 1.517; H -2.070 -1.486 2.522; C 2.277 2.239 -0.394; N 1.792 0.895 -0.130; C 2.860 -0.043 0.199; H 2.822 2.642 0.477; H 1.438 2.917 -0.608; H 2.964 2.256 -1.259; H 3.588 -0.143 -0.627; H 3.413 0.257 1.107; H 2.450 -1.055 0.395; C -1.295 2.097 -1.394; N -1.567 1.225 -0.254; C -2.836 1.503 0.393; H -1.239 3.161 -1.104; H -0.321 1.840 -1.861; H -2.062 1.992 -2.182; H -2.981 0.839 1.258; H -2.877 2.544 0.758; H -3.684 1.357 -0.301"}}, {"species": "Hf(NMe2)4⁻", "spin": "doublet", "⟨S²⟩_in_ωB97M-V": 0.75, "starts_relaxed": {"by the learned potential": 34, "by DFT": 3}, "in_ωB97X-D3(BJ)": {"parts": [{"part": "Hf", "count": 1, "Hirshfeld_charge_e": 0.49, "Hirshfeld_spin": 0.7}, {"part": "NMe2", "count": 1, "distances_Å": {"Hf–N": 2.129}, "Hirshfeld_charge_e": -0.42, "Hirshfeld_spin": 0.13}, {"part": "NMe2", "count": 2, "distances_Å": {"Hf–N": 2.104}, "Hirshfeld_charge_e": -0.33, "Hirshfeld_spin": 0.04}, {"part": "NMe2", "count": 1, "distances_Å": {"Hf–N": 2.132}, "Hirshfeld_charge_e": -0.41, "Hirshfeld_spin": 0.1}], "angles_degrees": {"N–Hf–N": [95, 119, 160]}, "zero_point_energy_eV": 8.822, "atoms_Å": "Hf 0.000 0.000 0.000; C -2.520 0.460 -2.100; N -1.127 0.317 -1.779; C -0.307 0.419 -2.965; H -2.749 1.443 -2.577; H -2.875 -0.322 -2.813; H -3.126 0.381 -1.185; H -0.545 -0.366 -3.719; H 0.763 0.309 -2.713; H -0.420 1.400 -3.482; C 0.350 -2.678 -1.666; N 0.868 -1.807 -0.639; C 2.151 -2.256 -0.159; H 0.217 -3.722 -1.302; H -0.631 -2.317 -2.013; H 1.024 -2.737 -2.552; H 2.525 -1.584 0.630; H 2.918 -2.291 -0.967; H 2.105 -3.280 0.276; C 2.445 1.900 0.390; N 1.120 1.774 -0.163; C 0.743 2.946 -0.914; H 2.710 1.000 0.969; H 2.535 2.771 1.079; H 3.222 2.038 -0.396; H -0.272 2.828 -1.322; H 0.751 3.866 -0.287; H 1.432 3.142 -1.768; C 0.540 0.759 3.030; N 0.450 -0.306 2.061; C 0.370 -1.587 2.718; H 0.569 1.740 2.528; H -0.325 0.772 3.732; H 1.458 0.675 3.659; H 0.270 -2.398 1.979; H 1.278 -1.800 3.331; H -0.501 -1.659 3.409"}}], "run_times": ["ωB97X-D3(BJ) relaxations of a neutral species, with its vibrations, and its single points in four functionals and with spin–orbit coupling, and its ions at that structure, its Hartree–Fock orbitals and its dipole in small fields, in PySCF, 2 runs (28 to 37 atoms): 3,734 to 7,661 s each on 16 vCPUs (AMD EPYC).", "search over the ions' shapes, conformers and spins, with the learned potential OrbMol-v2, 3 runs (9 to 37 atoms): 78 to 554 s each on 4 vCPUs (AMD EPYC).", "ωB97X-D3(BJ) relaxations of a cation, with its vibrations, and its single points in four functionals and with spin–orbit coupling, in PySCF, 2 runs (28 to 37 atoms): 1,725 to 7,895 s each on 16 vCPUs (AMD EPYC).", "ωB97X-D3(BJ) relaxations of an anion, with its vibrations, and its single points in four functionals and with spin–orbit coupling, in PySCF, 2 runs (28 to 37 atoms): 2,866 to 7,626 s each on 16 vCPUs (AMD EPYC, Intel Xeon).", "ωB97X-D3(BJ) relaxations of a neutral species, with its vibrations, and its single points in four functionals and with spin–orbit coupling, and its ions at that structure, its Hartree–Fock orbitals and its dipole in small fields, in PySCF (9 atoms): 333 s on 4 vCPUs (AMD EPYC).", "ωB97X-D3(BJ) relaxations of a cation, with its vibrations, and its single points in four functionals and with spin–orbit coupling, in PySCF (9 atoms): 185 s on 4 vCPUs (Intel Xeon).", "ωB97X-D3(BJ) relaxations of an anion, with its vibrations, and its single points in four functionals and with spin–orbit coupling, in PySCF (9 atoms): 236 s on 4 vCPUs (AMD EPYC)."]}